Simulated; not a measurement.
{"formula": "La2Mg3SiP6", "space_group": "Pnma", "property": "orbital make-up of the electronic states", "method": {"name": "r²SCAN, with Löwdin's projections of the states", "program": "our DFT code", "known_error": "In our tests on 61 crystals, our DFT code and VASP agreed within 0.05 eV on a centre and 1 point on a share nine times in ten, but another choice of orbitals often changes a share by 10 to 60% of itself, and typically moves a centre by 0.1 eV, or by 0.3 for an early metal's d and 0.7 for a metal's p."}, "notes": ["Our DFT code projects the states on free atoms' orbitals, made orthogonal by Löwdin's method, and our own script averages over energy, so counts and shares are approximate.", "A shell's centre is the mean energy of the middle 80% of its filled states, over all its element's atoms, and its marks are the means around their 10% and 90% points. Its count includes its share of the bonds, so a formally empty shell has one too.", "Energies are from the valence-band top, and states are counted down to −12 eV, or −17 for La 5d, Si 3p and P 3p. A shell may have gaps between its marks, so its centre is a mean and needn't be a level. Weight in a distant band can pull a mark far out, and the centre too.", "The shares of the highest filled and the lowest empty state are means over any states that are degenerate with them. Those within 0.3 eV can differ, since a flatter band nearby can outweigh that state.", "The rest of the states lies in shells that aren't named, such as most elements' outer s, or in no orbital, as between the atoms. Most metals' empty p shells aren't projected on, so their neighbours' counts and shares take in part of that weight.", "The d shell of La is wide enough to take in part of the neighbours' states, so its weight in the filled states can be too high.", "The f shell of La is empty in the free atom, so its count is mixed in from other states, and its weight in the filled states depends much on the projection.", "r²SCAN puts the empty f levels of La too low, so their share of the lowest empty states can be too high."], "caution": "The crystal's structure or ground state is in some doubt; see the notes after the results.", "structure": {"cell": {"a": 11.455, "b": 8.236, "c": 10.75}, "sites": [["La", "8d", 0.0526, 0.004, 0.1782], ["Mg", "4c", 0.1018, 0.25, 0.6066], ["Mg", "8d", 0.2474, 0.5069, 0.921], ["Si", "4c", 0.4037, 0.25, 0.088], ["P", "4c", 0.0884, 0.25, 0.9531], ["P", "4c", 0.0993, 0.25, 0.3696], ["P", "4c", 0.3765, 0.25, 0.8759], ["P", "4c", 0.4095, 0.25, 0.4665], ["P", "8d", 0.1803, 0.5255, 0.67]], "relaxed_in": "r²SCAN", "starting_structure": "a calculated one from the Open Quantum Materials Database"}, "values": {"filled_shells": {"La 5d": {"electrons_per_atom": 2.1, "centre_eV": null, "lower_mark_eV": null, "upper_mark_eV": -0.7}, "La 4f": {"electrons_per_atom": 0.2, "centre_eV": -1.4, "lower_mark_eV": -5.1, "upper_mark_eV": -0.3}, "Si 3p": {"electrons_per_atom": 2.4, "centre_eV": null, "lower_mark_eV": null, "upper_mark_eV": -2.4}, "P 3p": {"electrons_per_atom": 4.2, "centre_eV": -2.37, "lower_mark_eV": -5.3, "upper_mark_eV": -0.7}}, "shares_within_0.3_eV_of_the_valence_band_top_percent": {"P 3p": 75, "La 5d": 14, "La 4f": 5, "Si 3p": 1, "the rest": 5}, "shares_within_0.3_eV_of_the_conduction_band_bottom_percent": {"La 5d": 67, "P 3p": 17, "La 4f": 3, "Si 3p": 1, "the rest": 11}, "shares_of_the_highest_filled_state_percent": {"P 3p": 75, "La 5d": 13, "La 4f": 7, "Si 3p": 1, "the rest": 5}, "shares_of_the_lowest_empty_state_percent": {"La 5d": 70, "P 3p": 13, "Si 3p": 2, "La 4f": 2, "the rest": 13}}, "ground_state": {"method": "r²SCAN", "program": "our DFT code", "energy_above_hull_meV_per_atom": 0, "magnetic_order": "none"}, "notes_on_the_results": {"notes": ["Part of La 5d lies far down, among the s bands, which pull its lower mark down to −9.7 eV, and can pull its centre too, which comes out at −3.03 eV, so neither is given as a value.", "Part of Si 3p lies far down, among the s bands, which pull its lower mark down to −10.0 eV, and can pull its centre too, which comes out at −5.59 eV, so neither is given as a value.", "The remaining notes are on the crystal's structure and ground state.", "In r²SCAN, a gap as narrow as this crystal's is often half the real one, or less."]}, "run_times": {"this_property": ["Our DFT code, r²SCAN single point with density of states (48 atoms, 36 k-points, 210-point k-mesh for the density of states): 3.2 min on 16 vCPUs (Intel Xeon)."]}}